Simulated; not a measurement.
{"formula": "Zr2PtCu", "space_group": "Amm2", "property": "electric field gradients and quadrupole couplings", "method": {"name": "r²SCAN", "program": "our DFT code", "known_error": "In our tests on 74 crystals, none a known magnet or with a U, 83 quadrupole couplings lay typically 10% from the measured ones, but small ones can be far off, and in four salts with nearly degenerate d orbitals Fe's Mössbauer splittings were mostly 1.6 to 3 times too large."}, "notes": ["The gradients are for atoms at rest. Vzz is the tensor's principal value of largest size. A coupling is the size of eQVzz/h, for the isotope's tabulated quadrupole moment Q (Stone, IAEA, INDC(NDS)-0833, 2021). A site's number counts its element's sites in the structure's order. The gradients are calculated with harder PAW data than usual, which can change the gradients at elements other than Pt by about a tenth.", "Spin–orbit coupling is left out, which can move the gradients at and beside Pt. In our tests it moved some heavy elements' by next to nothing, and Bi's in Bi₂Se₃ by over half.", "The gradient at Pt is what is left of large parts that cancel. In our repeats of gradients over 0.3 × 10²¹ V/m² that passed our other checks, our DFT code's and VASP's sizes differed by over a quarter at 3 of 36 sites of Pd and 12 of 55 of Pt.", "The gradients are those of the magnetic state, whose order, uneven filling of the orbitals or slight distortion can give a site a gradient or an asymmetry that the structure's symmetry forbids. Where it makes a site's atoms differ, the largest is given. An NQR line leaves out the hyperfine field of that order, which would split it."], "caution": "Some of these results are doubtful; see the notes after them.", "structure": {"cell": {"a": 4.216, "b": 3.417, "c": 10.241}, "sites": [["Zr", "2a", 0, 0, 0], ["Zr", "2b", 0.5, 0, 0.2843], ["Pt", "2a", 0, 0, 0.7228], ["Cu", "2b", 0.5, 0, 0.5575]], "relaxed_in": "r²SCAN", "starting_structure": "a calculated one from the Alexandria database"}, "values": {"sites": {"Zr1": {"Vzz_1e21_V_per_m2": -3.59, "asymmetry": 0.94, "isotope": "91Zr", "quadrupole_coupling_size_MHz": 15.3, "highest_NQR_line_MHz": 4.08}, "Zr2": {"Vzz_1e21_V_per_m2": -1.9, "asymmetry": 0.48, "isotope": "91Zr", "quadrupole_coupling_size_MHz": 8.08, "highest_NQR_line_MHz": 2.33}, "Cu": {"Vzz_1e21_V_per_m2": 3.74, "asymmetry": 0.33, "isotope": "63Cu", "quadrupole_coupling_size_MHz": 19.9, "highest_NQR_line_MHz": 10.1}}}, "ground_state": {"method": "r²SCAN", "program": "our DFT code", "energy_above_hull_meV_per_atom": 21, "magnetic_order": "ferromagnetic", "kind_of_order_is_decided_in_this_method": false}, "notes_on_the_results": {"notes": ["By Löwdin's projections, Pt's d orbitals hold 8.88 electrons, and dxy + dx²−y² − (dxz + dyz)/2 − dz² is −0.07, with z along the axis of Vzz. These counts move charge from anions to cations, so they compare only between sites with like neighbours, and to about 0.03 electron. A positive imbalance makes Vzz more positive, but uneven p orbitals, which aren't counted, often outweigh it.", "At Zr1, Zr2 and Cu, a coarser mesh of k-points may change the gradient by up to a quarter, or by 0.04 × 10²¹ V/m² where it is small.", "Where the asymmetry is near 1, Vzz's sign and axis say little.", "The remaining notes are on the crystal's structure and ground state.", "The crystal lies 21 meV per atom above another structure of this formula, one from Alexandria in space group P2_1/m.", "The magnetic order is undecided, since the lowest states are too close to rank with confidence. DFT often gives a metal weak moments that the real one lacks, so this one's may not be real."]}, "run_times": {"this_property": ["Our DFT code, r²SCAN single point with electric field gradients, 2 runs (4 atoms, spin-polarised, 800 eV cutoff): 1.7 min (5,400 k-points) and 5.8 min (13,068 k-points) on 16 vCPUs (AMD EPYC).", "Our DFT code, r²SCAN single point (4 atoms, 3,000 k-points, spin-polarised): 2.4 min on 16 vCPUs (Intel Xeon).", "Together these used 2.6 vCPU-hours."]}}